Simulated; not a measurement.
{"formula": "PdO", "space_group": "P4_2/mmc", "property": "plasma frequency and Fermi velocity", "method": {"name": "r²SCAN", "program": "The DFT code and BoltzTraP2 26.3.1", "known_error": "In our tests on 28 metals, its plasma frequencies missed the measured ones by 13% in the median and were mostly too high, most of all in the magnets Fe and FeSn, at 1.7 and 2.6 times the measured."}, "notes": ["BoltzTraP2 interpolated the bands from 2277 irreducible k-points. The sums over the Fermi surface are at 300 K, without spin–orbit coupling. The plasma frequency is Drude's, unscreened. All electrons are taken to have one mean free path λ, which isn't calculated. Correlations that make electrons heavier are left out."], "caution": "Some of these results are doubtful; see the notes after them.", "values": {"plasma_frequency_eV": 1.4, "rms_fermi_velocity_1e5_m_per_s": 2.37, "resistivity_times_mean_free_path_1e-16_ohm_m2": 65.7, "lowest_plasma_frequency_eV": 1.11, "highest_plasma_frequency_eV": 1.52, "resistivity_times_mean_free_path_along_best_axis_1e-16_ohm_m2": 58.2, "resistivity_times_mean_free_path_along_worst_axis_1e-16_ohm_m2": 88.3}, "structure": {"cell": {"a": 3.054, "c": 5.365}, "sites": [["Pd", "2c", 0, 0.5, 0], ["O", "2e", 0, 0, 0.25]], "relaxed_in": "r²SCAN", "starting_structure": "a calculated one from the Open Quantum Materials Database"}, "ground_state": {"method": "r²SCAN", "program": "dft", "energy_above_hull_meV_per_atom": 0, "magnetic_order": "none"}, "notes_on_the_results": {"notes": ["The plasma frequency is 1.52 eV in the ab plane and 1.11 along c, with a root mean square of 1.40. On their own k-mesh, these sums have 0.17 states per eV and atom at the Fermi level.", "The resistivity times λ is 58.2 × 10⁻¹⁶ Ω m² in the ab plane and 88.3 along c, with a harmonic mean of 65.7.", "In this method it has few carriers, whose number rests on a slight overlap of the bands, so these figures are only rough.", "The remaining notes are on the crystal's structure and ground state.", "The crystal's relaxation began in space group C2/c with 4 atoms in the primitive cell, and ended within 0.03 Å of the higher symmetry of space group P4_2/mmc.", "The ground state's bands, in r²SCAN, touch or overlap only slightly, and that functional can close a real gap."]}, "run_times": {"this_property": ["r²SCAN single point with band energies, 6 runs (4 atoms, 810 k-points): from 7 s (bands at 147 k-points) to 13 s (bands at 858 k-points) on 4 vCPUs (AMD EPYC), summing to 57 s.", "r²SCAN single point with band energies (4 atoms, 810 k-points, bands at 2,277 k-points): 8 s on 16 vCPUs (AMD EPYC).", "BoltzTraP2, band interpolation and Boltzmann transport, 4 runs (4 atoms, 3 bands): from 3 s (147 irreducible k-points) to 36 s (2,277 irreducible k-points) on 4 vCPUs (AMD EPYC), summing to 50 s.", "Together these used 9.3 vCPU-minutes."]}}